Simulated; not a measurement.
{"formula": "BaHg(SeO3)2", "space_group": "R-3", "property": "band gap", "method": {"name": "HSE06, without phonons or spin–orbit coupling, but for the values that name the coupling", "program": "dft", "known_error": "In our tests on 150 semiconductors to which it gave 1 to 4 eV, HSE06 missed the measured gap by 0.3 eV on average, and was up to about 1 eV too narrow in ionic ones."}, "notes": ["The change that spin–orbit coupling makes to the gap is from HSE06 made self-consistent with it.", "Coordinates of k are in the reciprocal axes of the conventional cell."], "structure": {"cell": {"a": 5.636, "c": 18.488}, "sites": [["Ba", "3a", 0, 0, 0], ["Hg", "3b", 0, 0, 0.5], ["Se", "6c", 0, 0, 0.2071], ["O", "18f", 0.0381, 0.425, 0.914]], "relaxed_in": "r²SCAN", "starting_structure": "a calculated one from the Alexandria database"}, "values": {"band_gap_eV": 3.87, "gap_type": "indirect", "valence_top_at": "zone-boundary point k = (0, 0, 1.5)", "conduction_bottom_at": "Γ", "least_direct_gap_eV": 4.12, "least_direct_gap_at": "zone-boundary point k = (0, 0, 1.5)", "band_gap_with_spin_orbit_eV": 3.87, "least_direct_gap_with_spin_orbit_eV": 4.12}, "ground_state": {"method": "r²SCAN", "program": "dft", "energy_above_hull_meV_per_atom": 61, "band_gap_eV": 2.88, "band_gap_with_spin_orbit_eV": 2.88, "magnetic_order": "none"}, "run_times": {"this_property": ["HSE06 single point (10 atoms, 4×4×4 k-mesh): 14 s on 16 vCPUs (Intel Xeon).", "HSE06 single point with band energies (10 atoms, 25 k-points, bands at 1 k-point): 14 s on 16 vCPUs (Intel Xeon).", "HSE06+SOC single point with band energies (10 atoms, 25 k-points, bands at 1 k-point): 70 s on 16 vCPUs (Intel Xeon).", "Together these used 26 vCPU-minutes."]}}